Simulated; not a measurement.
{"formula": "KAgUS3", "space_group": "Cmcm", "property": "a calculation that gave no result", "of": {"calculation": "small strains"}, "method": {"name": "small strains, for the crystal as relaxed in r²SCAN+rVV10", "program": "The DFT code for the ground state"}, "notes": ["The remaining notes are on the crystal's structure and ground state.", "A partly filled 5f shell has several states in r²SCAN, and a calculation can end in one that is up to 0.1 eV per atom above the lowest, with another gap and another ranking of the magnetic orders.", "The ground state's moments on uranium are the spins alone, without the orbital moments that spin–orbit coupling brings. The real moments on uranium, and their order, may be quite different, or they may vanish.", "r²SCAN puts the filled 5f levels of uranium too high and the empty ones too low, so the real gap may be much wider than r²SCAN's.", "With spin–orbit coupling a gap in r²SCAN+rVV10 is usually too narrow, so it needn't be nearer the real one than the gap without.", "r²SCAN+rVV10 can choose the wrong magnetic order, or give one to a crystal that really has none."], "caution": "The crystal's structure or ground state is in some doubt; see the notes after the results.", "structure": {"cell": {"a": 4.076, "b": 13.784, "c": 10.495}, "sites": [["K", "4c", 0, 0.2591, 0.25], ["Ag", "4c", 0, 0.5466, 0.25], ["U", "4a", 0, 0, 0], ["S", "4c", 0, 0.9364, 0.25], ["S", "8f", 0, 0.3701, 0.5423]], "relaxed_in": "r²SCAN+rVV10", "starting_structure": "a calculated one from the Open Quantum Materials Database"}, "ground_state": {"method": "r²SCAN+rVV10", "program": "dft", "energy_above_hull_meV_per_atom": 0, "magnetic_order": "ferromagnetic", "kind_of_order_is_decided_in_this_method": false}, "notes_on_the_results": {"notes": ["A strained cell's electrons did not reach self-consistency.", "The remaining notes are on the crystal's structure and ground state.", "The magnetic order is undecided, since the lowest states are too close to rank with confidence."]}, "run_times": {"this_calculation": ["r²SCAN+rVV10 relaxation in a fixed cell for the elastic constants, with its SCF unconverged, 10 runs (12 atoms, 1,536 k-points, spin-polarised): 17 to 55 min each on 16 vCPUs (Intel Xeon), summing to 5.1 h.", "r²SCAN+rVV10 relaxation in a fixed cell for the elastic constants, 4 runs (12 atoms, 1,536 k-points, spin-polarised): from 42 min (4 steps) to 96 min (7 steps) on 16 vCPUs (Intel Xeon), summing to 4.4 h.", "Together these used 151 vCPU-hours."]}}